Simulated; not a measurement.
{"formula": "AmBr3", "space_group": "Cmcm", "property": "magnetic ordering temperature, exchange couplings and magnons", "method": {"name": "r²SCAN linear response, with a classical Monte Carlo", "program": "The DFT code and UppASD 6.0.2", "known_error": "Our tests had too few crystals with such spins to give its error, but a weak ferromagnet's temperature can be over ten times too high."}, "notes": ["These values belong to the calculated collinear order, which may well not be the real one, and another order would have others.", "The spins are turned slightly, with all the electrons free to relax, and the energy is mapped on E = −Σ J e·e over pairs of unit vectors, so a positive J favours parallel spins.", "The response is on a k-mesh of 384 points, with 92 empty bands and a smearing of 0.1 eV.", "The Curie–Weiss temperature is much rougher than an ordering temperature, and can have the wrong sign where couplings compete.", "The remaining notes are on the crystal's structure and ground state.", "Nearly all the compounds of Am from which the hull is built are copies of like elements' compounds, so a missing competing phase is likelier than usual.", "A partly filled 5f shell has several states in r²SCAN, and a calculation can end in one that is up to 0.1 eV per atom above the lowest, with another gap and another ranking of the magnetic orders. In our tests against measurement, r²SCAN bound trivalent americium too weakly, by about 0.8 eV for each Am atom, and tetravalent by 0.4. So it can make americium divalent where it really isn't.", "The ground state's moments on americium are the spins alone, without the orbital moments that spin–orbit coupling brings. In trivalent americium, the usual kind, the orbital moment cancels the spin, so americium may really have no moment.", "r²SCAN+rVV10 can give a metal moments that are too large, or that the real one lacks, and can choose the wrong order."], "caution": "Some of these results are doubtful; see the notes after them.", "structure": {"cell": {"a": 4.038, "b": 12.757, "c": 9.159}, "sites": [["Am", "4c", 0, 0.2426, 0.25], ["Br", "4c", 0, 0.5811, 0.25], ["Br", "8f", 0, 0.1445, 0.5662]], "relaxed_in": "r²SCAN+rVV10", "starting_structure": "a guess, made by putting other elements into another crystal's structure, with its cell estimated from like compounds, by learned potentials and a fit to DFT's volumes"}, "values": {"curie_temperature_K": null}, "ground_state": {"method": "r²SCAN+rVV10", "program": "dft", "energy_above_hull_meV_per_atom": 0, "magnetic_order": "ferromagnetic", "kind_of_order_is_decided_in_this_method": false}, "notes_on_the_results": {"notes": ["Because of the f moments of Am, none of the figures below is given as a value.", "An oxide or a halide without a gap is often a false metal, whose couplings can be far from the real crystal's.", "In this calculation it is a metal. Its spins are Am 6.00 μB, with what they induce around them. Spin–orbit coupling is left out, and the functional describes the f moments of Am badly, so what follows may be far from the truth.", "The chief couplings in meV, each with the first atom's number of such neighbours: Am–Am +1.39 (2 at 4.04 Å), +2.07 (4 at 5.01 Å), +0.26 (4 at 7.60 Å), +0.11 (4 at 8.69 Å).", "All of one atom's couplings add up to: Am +13.0 meV. The model fades them out between 7 and 14 Å, and each sum is of the faded ones, though the chief couplings are given whole.", "In the model this order is stable against every small turn, so no spiral, canting or other order lies lower.", "In a classical Monte Carlo (UppASD) it orders at 35 K, against 50 K in mean field. The Curie–Weiss temperature is +50 K.", "Magnons, by UppASD's linear spin-wave theory without anisotropy: their band is 6.6 meV wide, and the stiffness D of ħω = Dq² is 15 meV Å², the geometric mean of three principal values that run from 4.3 to 37. That is an exchange stiffness A of 0.32 pJ/m. The higher magnons would be broadened by the electrons' spin flips.", "The remaining notes are on the crystal's structure and ground state.", "The crystal's relaxation began in space group C2/m with 8 atoms in the primitive cell, and ended within 0.03 Å of the higher symmetry of space group Cmcm.", "The magnetic order is undecided, since the lowest states are too close to rank with confidence.", "r²SCAN puts the filled 5f levels of americium too high and the empty ones too low, which can close a gap, and then makes its magnetic order unreliable. Such salts are usually insulators, so the real crystal may well have a gap.", "Spin–orbit coupling takes the ground state's density of states at the Fermi level from 0.11 to 0.52 per eV per atom. So large a change may come from a sharp peak, and is then unreliable."]}, "run_times": {"this_property": ["r²SCAN single point (8 atoms, 81 k-points, spin-polarised, light settings): 27 s on 4 vCPUs (Intel Xeon).", "r²SCAN single point with exchange couplings (8 atoms, 384 k-points, spin-polarised): 9.9 min on 16 vCPUs (Intel Xeon).", "UppASD, classical Heisenberg Monte Carlo temperature scan with the model's ground state and spin waves (2 spins and 94 couplings per cell, supercells of some thousands of spins): 18 s on 16 vCPUs (Intel Xeon).", "Together these used 2.7 vCPU-hours."]}}